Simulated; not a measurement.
{"formula": "Sc2Ni2Au", "space_group": "P4/mbm", "property": "plasma frequency and Fermi velocity", "method": {"name": "r²SCAN", "program": "The DFT code and BoltzTraP2 26.3.1", "known_error": "In our tests on 28 metals, its plasma frequencies missed the measured ones by 13% in the median and were mostly too high, most of all in the magnets Fe and FeSn, at 1.7 and 2.6 times the measured."}, "notes": ["BoltzTraP2 interpolated the bands from 855 irreducible k-points. The sums over the Fermi surface are at 300 K, without spin–orbit coupling. The plasma frequency is Drude's, unscreened. All electrons are taken to have one mean free path λ, which isn't calculated. Correlations that make electrons heavier are left out."], "structure": {"cell": {"a": 6.912, "c": 3.344}, "sites": [["Sc", "4g", 0.1747, 0.6747, 0], ["Ni", "4h", 0.3767, 0.8767, 0.5], ["Au", "2b", 0, 0, 0.5]], "relaxed_in": "r²SCAN", "starting_structure": "a calculated one from the Alexandria database"}, "values": {"plasma_frequency_eV": 4.04, "rms_fermi_velocity_1e5_m_per_s": 3.69, "resistivity_times_mean_free_path_1e-16_ohm_m2": 12.2, "lowest_plasma_frequency_eV": 4.01, "highest_plasma_frequency_eV": 4.11, "resistivity_times_mean_free_path_along_best_axis_1e-16_ohm_m2": 12.2, "resistivity_times_mean_free_path_along_worst_axis_1e-16_ohm_m2": 12.3}, "ground_state": {"method": "r²SCAN", "program": "dft", "energy_above_hull_meV_per_atom": 53, "magnetic_order": "none"}, "notes_on_the_results": {"notes": ["The plasma frequency is 4.01 eV in the ab plane and 4.11 along c, with a root mean square of 4.04. On their own k-mesh, these sums have 0.73 states per eV and atom at the Fermi level.", "The resistivity times λ is 12.3 × 10⁻¹⁶ Ω m² in the ab plane and 12.2 along c, with a harmonic mean of 12.2."]}, "run_times": {"this_property": ["r²SCAN single point with band energies (10 atoms, 256 k-points, bands at 60 k-points): 20 s on 4 vCPUs (AMD EPYC).", "r²SCAN single point with band energies, 6 runs (10 atoms, 256 k-points): from 9 s (bands at 140 k-points) to 21 s (bands at 855 k-points) on 16 vCPUs (AMD EPYC), summing to 86 s.", "BoltzTraP2, band interpolation and Boltzmann transport, 4 runs (10 atoms, 9 bands): from 6 s (60 irreducible k-points) to 11 s (855 irreducible k-points) on 4 vCPUs (AMD EPYC), summing to 30 s.", "Together these used 26 vCPU-minutes."]}}